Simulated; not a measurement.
{"formula": "NbFeSb", "space_group": "F-43m", "property": "Seebeck coefficient against doping and temperature", "of": {"carriers": "holes"}, "method": {"name": "Boltzmann equation at a constant relaxation time, on r²SCAN's bands with spin–orbit coupling", "program": "The DFT code and BoltzTraP2 26.3.1", "known_error": "In our tests on 18 doped crystals with gaps under 1 eV in r²SCAN, it missed 76 measured coefficients by 24 μV/K in the median, and nine in ten by under 100."}, "notes": ["BoltzTraP2 interpolated the bands from 138 k-points that symmetry leaves distinct, and misses further points near the edges by about 1 meV.", "In an intermetallic compound of a transition metal, HSE06 can make the gap far too wide.", "Each mass is that of one parabolic band with as many holes and the same conductivity or Seebeck coefficient. Those are of the holes alone, and count the undoped crystal's own among them.", "While one sign of carrier conducts, the coefficient depends on how the relaxation time changes with energy, and not on its length. The second set of values has scattering in proportion to the density of states, which in doped crystals missed measurements by more, nearly always falling short, and sometimes had the wrong sign.", "Doping only moves the Fermi level in the static crystal's bands, which is crude at 10²¹ per cm³. Phonon drag and polarons are left out, and whether the crystal can be so doped or so heated isn't calculated."], "caution": "Some of these results are doubtful; see the notes after them.", "structure": {"cell": {"a": 5.925}, "sites": [["Nb", "4a", 0, 0, 0], ["Fe", "4c", 0.25, 0.25, 0.25], ["Sb", "4b", 0.5, 0.5, 0.5]], "relaxed_in": "r²SCAN", "starting_structure": "a calculated one from the Materials Project"}, "values": {"net_doping_per_cm3": [1e+18, 1e+19, 1e+20, 1e+21], "seebeck_coefficient_microvolt_per_K": {"300 K": [676, 478, 283, 112], "600 K": [692, 568, 371, 184], "900 K": [-97, 422, 422, 233]}, "seebeck_coefficient_with_scattering_by_density_of_states_microvolt_per_K": {"300 K": [617, 419, 230, 77], "600 K": [159, 504, 317, 135], "900 K": [-420, -214, 338, 175]}, "conductivity_over_relaxation_time_1e18_per_ohm_m_s": {"300 K": [0.027, 0.27, 2.7, 27], "600 K": [0.028, 0.26, 2.6, 26], "900 K": [0.24, 0.31, 2.5, 24]}, "undoped_seebeck_coefficient_microvolt_per_K": {"600 K": -282, "900 K": -176}, "undoped_seebeck_coefficient_with_scattering_by_density_of_states_microvolt_per_K": {"600 K": -621, "900 K": -419}, "undoped_conductivity_over_relaxation_time_1e18_per_ohm_m_s": {"600 K": 0.013, "900 K": 0.25}, "undoped_carriers_of_each_sign_per_cm3": {"600 K": 1.3e+17, "900 K": 2.8e+18}, "fermi_level_below_the_valence_band_top_eV": {"300 K": [-0.13, -0.07, -0.01, 0.09], "600 K": [-0.33, -0.21, -0.09, 0.06], "900 K": [-0.45, -0.36, -0.18, 0.01]}, "conductivity_mass_in_electron_masses": {"300 K": [1.0, 1.0, 1.0, 1.0], "600 K": [1.1, 1.1, 1.1, 1.1], "900 K": [1.1, 1.1, 1.1, 1.2]}, "seebeck_mass_in_electron_masses": {"300 K": [4.1, 4.1, 4.1, 4.1], "600 K": [4.1, 4.2, 4.2, 4.2], "900 K": [4.2, 4.2, 4.2, 4.2]}, "highest_power_factor_over_relaxation_time_1e10_W_per_m_K2_s": {"300 K": 34, "600 K": 87, "900 K": 130}, "doping_at_that_power_factor_per_cm3": {"300 K": 7e+20, "600 K": 1e+21, "900 K": 1e+21}, "seebeck_coefficient_at_that_power_factor_microvolt_per_K": {"300 K": 134, "600 K": 184, "900 K": 233}, "gap_of_these_bands_eV": 0.74}, "ground_state": {"method": "r²SCAN", "program": "dft", "energy_above_hull_meV_per_atom": 0, "magnetic_order": "none"}, "notes_on_the_results": {"notes": ["The undoped crystal's own electrons and holes change the coefficient by 10 μV/K or more up to 10¹⁸ per cm³ at 600 K and up to 10¹⁹ at 900 K, and the second set's often at heavier doping and lower temperature too. Those values, of which some even have their sign reversed, hang on the gap, and on giving electrons and holes the same relaxation time. HSE06 gives these bands a gap of 1.25 eV.", "The bands have a gap of 0.74 eV, against a gap of 0.74 eV without spin–orbit coupling.", "Within 0.3 eV of their top, the valence bands have maxima at L (4 valleys, shared by 2 bands). Valleys with a barrier of under 15 meV between them count as one.", "The undoped values hang on the gap, and the coefficient above all on the assumption that electrons and holes have the same relaxation time. At 300 K the gap is too wide for the sums to give them.", "The highest power factor is sought among the dopings of 10¹⁷ to 10²¹ per cm³ that give the coefficient the carriers' own sign, and leave the Fermi level within 0.5 eV of the gap. At 600 and 900 K it is still rising at one of those limits.", "The remaining notes are on the crystal's structure and ground state.", "Without spin–orbit coupling, a narrow gap in r²SCAN of a compound of Sb, Te, Hg or Tl can be too wide as well as too narrow."]}, "run_times": {"this_property": ["r²SCAN+SOC single point with band energies, 3 runs (3 atoms, 7×7×7 k-mesh): from 13 s (bands at 35 k-points) to 20 s (bands at 96 k-points) on 4 vCPUs (AMD EPYC), summing to 47 s.", "BoltzTraP2, band interpolation and Boltzmann transport (3 atoms, 10 bands, 138 irreducible k-points): 18 s on 4 vCPUs (AMD EPYC).", "BoltzTraP2, band interpolation and search for valleys (3 atoms, 10 bands, 138 irreducible k-points): 7 s on 4 vCPUs (AMD EPYC).", "Together these used 4.8 vCPU-minutes."]}}